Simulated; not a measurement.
{"formula": "BiI", "space_group": "C2/m", "property": "effective masses", "method": {"name": "r²SCAN+rVV10 without spin–orbit coupling or phonons, as the bare bands' conductivity masses, averaged over each edge's carriers at 300 K", "program": "The DFT code and BoltzTraP2 26.3.1", "known_error": "In our tests on two lead chalcogenides, of whose gaps spin–orbit coupling takes much, masses without it were about four times the measured ones or more."}, "notes": ["A carrier's mass is the harmonic mean over directions.", "The distance to the next band is the least at one k-point, among the states within 0.1 eV of the edge.", "Coordinates of k are in the reciprocal axes of the conventional cell.", "The remaining notes are on the crystal's structure and ground state.", "Without spin–orbit coupling, the gap in r²SCAN+rVV10 of a compound of Pb, Bi or Po can be far wider than the real one, as it is in PbTe and Bi₂Te₃.", "With spin–orbit coupling a gap in r²SCAN+rVV10 is usually too narrow, so it needn't be nearer the real one than the gap without."], "caution": "Some of these results are doubtful; see the notes after them.", "structure": {"cell": {"a": 14.649, "b": 4.369, "c": 20.163, "beta": 93.28}, "sites": [["Bi", "4i", -0.0003, 0, 0.1047], ["Bi", "4i", 0.0516, 0, 0.2538], ["Bi", "4i", 0.2595, 0, 0.6054], ["Bi", "4i", 0.3067, 0, 0.7551], ["I", "4i", 0.1047, 0, 0.4392], ["I", "4i", 0.3627, 0, 0.147], ["I", "4i", 0.3645, 0, 0.9405], ["I", "4i", 0.3835, 0, 0.3663]], "relaxed_in": "r²SCAN+rVV10", "starting_structure": "a measured one from the Crystallography Open Database"}, "values": {"electron_mass_mₑ": 0.23, "electron_masses_by_direction_mₑ": {"along b": 0.11, "along a": 0.24, "normal to the ab plane": 6.4}, "electron_density_of_states_mass_mₑ": 0.45, "effective_density_of_conduction_states_at_300_K_per_cm3": 7.5e+18, "conduction_bottom_at": "zone-boundary point k = (1, 0, −0.5)", "distance_to_the_next_conduction_band_eV": 0.03, "hole_mass_mₑ": 0.7, "hole_masses_by_direction_mₑ": {"along b": 0.47, "along a": 0.47, "normal to the ab plane": 28}, "hole_density_of_states_mass_mₑ": 0.93, "effective_density_of_valence_states_at_300_K_per_cm3": 2.2e+19, "valence_top_at": "zone-boundary point k = (1, 0, 0)", "distance_to_the_next_valence_band_eV": 0.08}, "ground_state": {"method": "r²SCAN+rVV10", "program": "dft", "energy_above_hull_meV_per_atom": 13, "magnetic_order": "none"}, "notes_on_the_results": {"notes": ["Spin–orbit coupling, which is left out, takes much of HSE06's gap, so the real masses may be far from these, and even several times lighter.", "The valence band comes within 0.02 eV of its top at the zone-boundary point k = (1, 0, −0.5) too.", "With spin–orbit coupling HSE06 leaves little or no gap, so the real crystal may be a semimetal without these band edges."]}, "run_times": {"this_property": ["r²SCAN+rVV10 single point with band energies, 6 runs (16 atoms, 48 k-points): from 20 s (bands at 28 k-points) to 60 s (bands at 320 k-points) on 16 vCPUs (AMD EPYC), summing to 3.9 min.", "BoltzTraP2, band interpolation and Boltzmann transport (16 atoms, 7 bands, 616 irreducible k-points): 13 s on 4 vCPUs (Intel Xeon).", "Together these used 64 vCPU-minutes."]}}